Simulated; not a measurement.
{"series": "Co on B's site in different crystals", "what_changes": "the host, in order of its band gap", "about": "These values are gathered from the members' own records, and the series may have further members that aren't given here. A pair of members is compared in the methods that have both. The methods disagree on it if two put it in opposite orders, each by more than any stated margin, and it's otherwise too close to tell if one is within that margin. Signs are counted likewise. A percentage is null where the mean size is within the margin. Agreement between methods doesn't show that they're right.", "quantities": [{"quantity": "the donor level, at which it stops being positive, in eV below the conduction-band bottom", "methods_and_checks": ["Each member is one guest atom in a supercell at one k-point, corrected for the cell's size, and usually by a larger cell in r²SCAN, which in narrow gaps has four. With VASP its structures were searched for in PBEsol and relaxed in r²SCAN, with rVV10 where that is named. The hybrids HSE06 and DD-RSH-CAM, in our DFT code, start mainly from those and from each other's, and r²SCAN's levels are set against HSE06's band edges, so the three aren't independent. Spin–orbit coupling is left out. Where an element has several sites, members may be on different ones. A value that isn't settled is left out, and the members' own records have further doubts. On 104 measured levels r²SCAN was 14% of the gap off on average, which passed our mark. It missed on 3d metals on a site and in Ge. On 105 measured levels HSE06 was 13% of the gap off on average, which passed our mark. It missed on 3d metals on a site, on interstitials and in Ge. On 98 measured levels DD-RSH-CAM was 16% of the gap off on average, which passed our mark. It missed on 3d metals on a site, on interstitials, in Ge, on single acceptors, on interstitial hydrogen and on 3d metals. The tests of the method as it's run here weren't blind: the calculation, and our rules for which values count, were refined after results on those cases had been seen, though nothing was fitted to them. In earlier blind tests against measurement, all three passed our mark on hydrogen and missed it on single donors, and r²SCAN passed it on 3d metals and missed it on single acceptors. A level in the gap is never negative, so the tally of signs says nothing here."], "members": [{"member": "BAs (F-43m)", "note": "None was found in DD-RSH-CAM.", "r²SCAN": 1.54, "HSE06": 1.8}, {"member": "BP (F-43m)", "r²SCAN": 1.38, "HSE06": 1.69, "DD-RSH-CAM": 1.76}, {"member": "Al7BN8 (Cm)", "r²SCAN": 4.2, "HSE06": 4.83, "DD-RSH-CAM": 5.59}, {"member": "BN (P6_3/mmc)", "r²SCAN+rVV10": 3.92, "HSE06": 4.39, "DD-RSH-CAM": 5.53}, {"member": "BN (F-43m)", "r²SCAN": 4.18, "HSE06": 4.8, "DD-RSH-CAM": 5.99}], "agreement": {"margin": 0.05, "all methods": {"on_each_member's_sign": {"agree": 5, "disagree": 0}, "on_each_pair's_order": {"agree": 8, "disagree": 0, "too_close_to_tell": 1}}, "r²SCAN against HSE06": {"on_each_member's_sign": {"agree": 4, "disagree": 0}, "on_each_pair's_order": {"agree": 5, "disagree": 0, "too_close_to_tell": 1}, "mean_difference": -0.455, "mean_absolute_difference_as_percent_of_the_mean_size": 13.9, "mean_absolute_difference_in_changes_between_members_as_percent_of_their_mean_size": 11.4}, "DD-RSH-CAM against HSE06": {"on_each_member's_sign": {"agree": 4, "disagree": 0}, "on_each_pair's_order": {"agree": 5, "disagree": 0, "too_close_to_tell": 1}, "mean_difference": 0.79, "mean_absolute_difference_as_percent_of_the_mean_size": 20.1, "mean_absolute_difference_in_changes_between_members_as_percent_of_their_mean_size": 38.0}}}, {"quantity": "the acceptor level, at which it turns negative, in eV above the valence-band top", "methods_and_checks": ["Each member is one guest atom in a supercell at one k-point, corrected for the cell's size, and usually by a larger cell in r²SCAN, which in narrow gaps has four. With VASP its structures were searched for in PBEsol and relaxed in r²SCAN, with rVV10 where that is named. The hybrids HSE06 and DD-RSH-CAM, in our DFT code, start mainly from those and from each other's, and r²SCAN's levels are set against HSE06's band edges, so the three aren't independent. Spin–orbit coupling is left out. Where an element has several sites, members may be on different ones. A value that isn't settled is left out, and the members' own records have further doubts. On 104 measured levels r²SCAN was 14% of the gap off on average, which passed our mark. It missed on 3d metals on a site and in Ge. On 105 measured levels HSE06 was 13% of the gap off on average, which passed our mark. It missed on 3d metals on a site, on interstitials and in Ge. On 98 measured levels DD-RSH-CAM was 16% of the gap off on average, which passed our mark. It missed on 3d metals on a site, on interstitials, in Ge, on single acceptors, on interstitial hydrogen and on 3d metals. The tests of the method as it's run here weren't blind: the calculation, and our rules for which values count, were refined after results on those cases had been seen, though nothing was fitted to them. In earlier blind tests against measurement, all three passed our mark on hydrogen and missed it on single donors, and r²SCAN passed it on 3d metals and missed it on single acceptors. A level in the gap is never negative, so the tally of signs says nothing here."], "members": [{"member": "BAs (F-43m)", "r²SCAN": 0.84}, {"member": "BP (F-43m)", "r²SCAN": 1.22, "HSE06": 0.88, "DD-RSH-CAM": 0.74}, {"member": "Al7BN8 (Cm)", "r²SCAN": 2.04, "HSE06": 1.59, "DD-RSH-CAM": 1.95}, {"member": "BN (P6_3/mmc)", "r²SCAN+rVV10": 2.93, "HSE06": 2.62, "DD-RSH-CAM": 3.21}, {"member": "BN (F-43m)", "r²SCAN": 2.67, "HSE06": 2.15, "DD-RSH-CAM": 2.39}]}, {"quantity": "formation energy from the elements at 0 K, with the Fermi level in mid-gap, in eV", "methods_and_checks": ["The guest comes from its element at 0 K, and any atom that it replaces returns to its own, so no compound limits their chemical potentials. The Fermi level is in the middle of HSE06's gap, and each method has its own lowest charge there. The elements have r²SCAN's structures and magnetic orders in each method, but for weak moments and moves worth under 0.05 eV, and any change that r²SCAN found in a larger supercell is added in each. Unless it's noted otherwise, the r²SCAN and rev-vdW-DF2 values are VASP's, shifted by our DFT code's difference from it on single points in r²SCAN. The HSE06 value comes from the same code and supercells as its levels, with no dispersion forces. The rev-vdW-DF2 value comes from single points in VASP on r²SCAN's structures and spins, at each charge within 0.5 eV of the lowest in r²SCAN. HSE06's and rev-vdW-DF2's formation energies haven't been checked against measurements."], "members": [{"member": "BAs (F-43m)", "note": "The charge in mid-gap is −1 in r²SCAN, −1 in HSE06, 0 in rev-vdW-DF2. HSE06's value rests on elemental Co, and a hybrid is poorly suited to a magnetic metal.", "r²SCAN": 1.93, "HSE06": 1.53, "rev-vdW-DF2": 2.11}, {"member": "BP (F-43m)", "note": "The charge in mid-gap is 0 in r²SCAN, −1 in HSE06, 0 in rev-vdW-DF2. HSE06's value rests on elemental Co, and a hybrid is poorly suited to a magnetic metal.", "r²SCAN": 2.63, "HSE06": 2.59, "rev-vdW-DF2": 2.65}, {"member": "Al7BN8 (Cm)", "note": "HSE06's value rests on elemental Co, and a hybrid is poorly suited to a magnetic metal.", "r²SCAN": 1.21, "HSE06": 0.16, "rev-vdW-DF2": 2.17}, {"member": "BN (P6_3/mmc)", "note": "The charge in mid-gap is 0 in r²SCAN+rVV10, −1 in HSE06, 0 in rev-vdW-DF2. HSE06's value rests on elemental Co, and a hybrid is poorly suited to a magnetic metal.", "r²SCAN+rVV10": 6.55, "HSE06": 6.03, "rev-vdW-DF2": 6.76}, {"member": "BN (F-43m)", "note": "HSE06's value rests on elemental Co, and a hybrid is poorly suited to a magnetic metal.", "r²SCAN": 6.78, "HSE06": 5.91, "rev-vdW-DF2": 7.26}], "agreement": {"margin": 0.1, "all methods": {"on_each_member's_sign": {"agree": 5, "disagree": 0}, "on_each_pair's_order": {"agree": 8, "disagree": 1, "too_close_to_tell": 1}}, "rev-vdW-DF2 against HSE06": {"on_each_member's_sign": {"agree": 5, "disagree": 0}, "on_each_pair's_order": {"agree": 8, "disagree": 1, "too_close_to_tell": 1}, "mean_difference": 0.946, "mean_absolute_difference_as_percent_of_the_mean_size": 29.2, "mean_absolute_difference_in_changes_between_members_as_percent_of_their_mean_size": 29.0}, "r²SCAN against HSE06": {"on_each_member's_sign": {"agree": 4, "disagree": 0}, "on_each_pair's_order": {"agree": 6, "disagree": 0}, "mean_difference": 0.59, "mean_absolute_difference_as_percent_of_the_mean_size": 23.2, "mean_absolute_difference_in_changes_between_members_as_percent_of_their_mean_size": 19.1}}}]}